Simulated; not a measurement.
{"formula": "CdZnTe2", "space_group": "P3m1", "property": "point defect", "of": {"defect": "Gd on Cd's site"}, "method": {"name": "HSE06 supercell at one k-point, with the atoms held where r²SCAN+rVV10 left them after a search in PBEsol, and corrected for its size, with the 4f electrons of Gd held in the core, as many as Gd³⁺ has", "program": "VASP 6.6.1, with our DFT code for the band gap and the permittivities, and pydefect 0.10.1 for the correction", "known_error": "This sort of defect wasn't checked systematically, but donors' levels deeper than 0.1 eV were 0.3 eV from measured ones on average, and anion vacancies' 0.5 eV; any level at which the 4f shell of Gd gains or loses an electron is missing, and so is any charge that needs one."}, "notes": ["Charges from +1 to −3 were calculated, in a supercell of 48 atoms whose images lie 11.5 Å apart. There, at one mean-value k-point, away from Γ, VASP relaxed 20 defect structures with PBEsol, and then, with r²SCAN+rVV10, the best at each charge that the defect held. A relaxation stops, often at its first step in the second functional, once it is predicted to gain under 4 meV more in the first or 8 meV in the second, and that gain is counted. One that runs out of steps may have up to 50 meV left. The size correction (after Kumagai and Oba) uses a static permittivity of 10.1 to 10.5 by axis.", "Only the nearest neighbours are listed, so longer bonds may be left out.", "A shallow level's depth isn't the hybrid's own, since the model takes its mass and permittivity from the study in r²SCAN.", "The remaining notes are on the crystal's structure and ground state.", "The gap in r²SCAN+rVV10 is typically 20 to 30% too narrow, by our tests.", "With spin–orbit coupling a gap in r²SCAN+rVV10 is usually too narrow, so it needn't be nearer the real one than the gap without."], "caution": "Some of these results are doubtful; see the notes after them.", "structure": {"cell": {"a": 4.434, "c": 7.355}, "sites": [["Cd", "1a", 0, 0, 0], ["Zn", "1b", "1/3", "2/3", 0.4924], ["Te", "1a", 0, 0, 0.3819], ["Te", "1b", "1/3", "2/3", 0.8508]], "relaxed_in": "r²SCAN+rVV10", "starting_structure": "a calculated one from the Alexandria database"}, "values": {"host_band_gap_eV": 1.69, "stable_charges": [1, 0], "transition_levels": [{"charges": "+1/0", "above_valence_band_eV": 1.67, "below_conduction_band_eV": 0.02, "kind": "shallow donor"}]}, "ground_state": {"method": "r²SCAN+rVV10", "program": "our DFT code", "energy_above_hull_meV_per_atom": 25, "magnetic_order": "none"}, "notes_on_the_results": {"notes": ["VASP then ran HSE06 on three of the defect's structures and on the perfect cell, with the atoms held. Those are the states that were stable in r²SCAN or might become so, and the hybrid hasn't tested any other charge. The valence-band top is the perfect cell's highest level, moved by r²SCAN's step from its k-point to the true top, and the gap of 1.7 eV is HSE06's by our DFT code. These values leave out spin–orbit coupling, which narrows the ground state's gap by 0.27 eV.", "As the Fermi level rises through the gap, the defect's charge goes from +1 to 0. (+1/0) is shallow: no deeper state of its electron was found, and a hydrogen-like model with a calculated band mass of 0.12 free-electron masses binds it by roughly 0.016 eV. No negative state was found to be stable in the gap (though the crossing (+1/−1) lies only 0.25 eV inside the conduction band).", "Counting from the valence-band top, the study from r²SCAN+rVV10's energies, in the same gap, has (+1/0) shallow, about 0.016 eV from the conduction-band bottom by a hydrogen-like model.", "At a charge of +1, it has 4 Te at 2.91 to 2.96 Å, where Cd had 4 Te at 2.79 Å.", "At a charge of −3 at least one starting structure didn't settle, or rearranged the whole cell, and is left out. The 4f electrons of Gd are held in the core, so any band edge, level or trapping that they would bring is left out.", "The remaining notes are on the crystal's structure and ground state.", "Another structure of this formula, one from the Materials Project in space group I-42d, lies 22 meV per atom below the crystal."]}, "run_times": {"this_property": ["Our DFT code, r²SCAN single point, 2 runs (4 atoms): 3 s (75 k-points) and 6 s (375 k-points) on 4 vCPUs (AMD EPYC).", "Our DFT code, r²SCAN single point with band energies, 2 runs (4 atoms, 75 k-points): 4 s (bands at 7 k-points) and 7 s (bands at 68 k-points) on 4 vCPUs (AMD EPYC).", "Our DFT code, HSE06 single point (4 atoms, 144 k-points): 20 s on 16 vCPUs (AMD EPYC).", "Our DFT code, r²SCAN single point with band energies (4 atoms, 196 k-points, bands at 4 k-points): 6 s on 4 vCPUs (AMD EPYC).", "Our DFT code, r²SCAN DFPT Γ-point phonons, permittivity and Born charges with their ground state (4 atoms, 240 k-points, 756-point k-mesh for the density and further k-points of its own for the field's response): 38 s on 16 vCPUs (AMD EPYC).", "pydefect, finite-size charge corrections, 24 runs: 2 to 3 s each on 4 vCPUs (AMD EPYC), summing to 49 s.", "Its runs, timed or not, include those on the perfect crystal, and the semilocal search for the defect's structures."]}}